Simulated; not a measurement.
{"guest": "C", "face": "Rh(211)", "about": "C in place of Rh, from the face inwards. That bears on whether it gathers at the face of a growing film of Rh, or is buried in it. The face was cut from the crystal with a = 3.81 Å. It has (111) terraces three atoms wide, between (100) steps. In r²SCAN+rVV10 a thinner clean slab has a lower magnetic state, which isn't used.", "method": "Plane-wave PAW DFT in VASP 6.6.1, with its usual datasets at 450 eV. rev-vdW-DF2 made the structures, from the proposals of the learned potential PET-MAD. RPBE, BEEF-vdW and r²SCAN+rVV10 are single points on those, with all lengths scaled to each one's own lattice. The face is an ideal one, in a small cell with no other defect, and energies are electronic unless they say otherwise. The slab is Rh56, 10.0 Å thick with its lowest 16 atoms held, in a cell of 0.71 nm² by 23.6 Å. Its k-mesh is 3×3 for structures and 4×4 shifted for energies, which are extrapolated from a Gaussian smearing of 0.2 eV, and have a dipole correction. The slab's runs have no spin, and each state was tested for a magnet from one start in rev-vdW-DF2. Against rev-vdW-DF2's, lengths are +1.2% in RPBE, +1.2% in BEEF-vdW, -0.3% in r²SCAN+rVV10. The guest is counted from CH4 less 2 H2, in the gas, and the atom that it replaces from solid Rh.", "search": "One Rh atom was replaced in each of 4 of its planes. At each site, PET-MAD relaxed 32 starts up to 1.5 Å off the site, and DFT the lowest one or two that stayed within 2.4 Å of it and left the other atoms on theirs. Any structure in which whole planes of the film had slid was set aside, even if lower, since these values are for the unfaulted film. The guest may be lower between the atoms, on top of the face, or where a neighbour has filled the site, none of which is sought here, and nor is any barrier.", "known_errors": ["Our check against measurements, mostly quoted ones, had only lone atoms in pure metals, with no halogen and only two on a lattice site. It added the interstitials' zero-point energies. For the deepest H's energy against the enthalpy of solution in the bulk, in 14 cases (H), rev-vdW-DF2 was off by a mean 0.11 eV (24% of their mean size), and by 21% in the changes between them, which met our mark. The first figure is 42% in RPBE, 52% in BEEF-vdW and 23% in r²SCAN+rVV10. For the face's state against the deepest, beside the enthalpy of segregation, in 15 cases (C, S, Si and H), rev-vdW-DF2 was off by a mean 0.29 eV (23% of their mean size), and by 56% in the changes between them, which missed our mark. The first figure is 25% in RPBE, 25% in BEEF-vdW and 30% in r²SCAN+rVV10. Those on a lattice site were off by 0.70 eV (50%) and 0.75 eV (79%), against measurements that we had marked beforehand as weak.", "In random samples, the differences between a case's states and tops moved by a mean 0.01 eV (1% of their mean size) and at most 0.10 eV, in 174 cases, with two more k-points each way in rev-vdW-DF2. Lone atoms' formation energies then moved by a mean 0.01 eV (1% of their mean size) and at most 0.14 eV, in 171 cases. The Bader charges' grid wasn't tested.", "Our DFT code, a second code with its own datasets, differed on the energies between states and tops by a mean 0.02 eV (1% of their mean size) and at most 0.14 eV, in 122 cases, and in r²SCAN+rVV10 by a mean 0.02 eV (1% of their mean size) and at most 0.15 eV, in 122 cases. It didn't repeat the formation energies.", "On lattice sites, a larger slab moved those differences in rev-vdW-DF2 by a mean 0.11 eV (13% of their mean size) and at most 0.53 eV, in 18 cases, and the formation energies by a mean 0.09 eV (5% of their mean size) and at most 0.59 eV, in 20 cases.", "Between the atoms, a larger slab moved those differences in rev-vdW-DF2 by a mean 0.08 eV (4% of their mean size) and at most 0.37 eV, in 9 cases, and the formation energies by a mean 0.05 eV (4% of their mean size) and at most 0.20 eV, in 9 cases.", "With three times the starts, on the same potential, 1 of 119 states and 1 of 15 tops were new or over 0.05 eV lower."], "sites": [{"site_under_the_outermost_atoms_Å": 0.0, "the_guest_lies": "beside or over the vacancy, rather than in it", "formation_energy_eV": {"rev-vdW-DF2": 1.38, "RPBE": 1.66, "BEEF-vdW": 1.51, "r²SCAN+rVV10": 1.48, "range": "0.28 eV, 19% of their mean size", "signs": "agree"}, "energy_over_that_at_4.5_Å_eV": {"rev-vdW-DF2": -2.13, "RPBE": -1.89, "BEEF-vdW": -1.95, "r²SCAN+rVV10": -2.2, "range": "0.31 eV, 15% of their mean size", "signs": "agree"}, "in_rev-vdW-DF2": {"move_off_the_site_Å": 1.9, "height_over_the_clean_face's_outermost_atoms_Å": -0.56, "nearest_neighbours_Å": {"Rh": [1.92, 1.94, 1.96, 2.02]}, "bader_charge_e": -0.42, "largest_move_of_a_film_atom_Å": 0.12, "it_and_its_neighbours_Å": "C 0.00 0.00 -0.56; Rh -0.08 1.80 0.10; Rh -0.07 -1.79 -1.33; Rh 1.75 0.32 -1.40; Rh -0.93 0.66 -2.23"}}, {"site_under_the_outermost_atoms_Å": 0.7, "the_guest_lies": "beside or over the vacancy, rather than in it", "formation_energy_eV": {"rev-vdW-DF2": 2.43, "RPBE": 2.64, "BEEF-vdW": 2.45, "r²SCAN+rVV10": 2.61, "range": "0.21 eV, 8% of their mean size", "signs": "agree"}, "energy_over_that_at_4.5_Å_eV": {"rev-vdW-DF2": -1.08, "RPBE": -0.91, "BEEF-vdW": -1.01, "r²SCAN+rVV10": -1.07, "range": "0.17 eV, 17% of their mean size", "signs": "agree"}, "in_rev-vdW-DF2": {"move_off_the_site_Å": 1.73, "height_over_the_clean_face's_outermost_atoms_Å": -2.04, "nearest_neighbours_Å": {"Rh": [1.95, 1.95, 2.01, 2.01, 2.07]}, "bader_charge_e": -0.46, "largest_move_of_a_film_atom_Å": 0.14, "it_and_its_neighbours_Å": "C 0.00 0.00 -2.04; Rh 0.05 1.79 -1.27; Rh -1.75 -0.41 -1.27; Rh 1.75 0.33 -2.97; Rh 0.03 -1.78 -2.97; Rh -0.87 0.71 -3.78"}}, {"site_under_the_outermost_atoms_Å": 2.2, "the_guest_lies": "beside or over the vacancy, rather than in it", "formation_energy_eV": {"rev-vdW-DF2": 2.25, "RPBE": 2.36, "BEEF-vdW": 2.34, "r²SCAN+rVV10": 2.28, "range": "0.11 eV, 5% of their mean size", "signs": "agree"}, "energy_over_that_at_4.5_Å_eV": {"rev-vdW-DF2": -1.26, "RPBE": -1.2, "BEEF-vdW": -1.12, "r²SCAN+rVV10": -1.4, "range": "0.28 eV, 22% of their mean size", "signs": "agree"}, "in_rev-vdW-DF2": {"move_off_the_site_Å": 2.13, "height_over_the_clean_face's_outermost_atoms_Å": -0.46, "nearest_neighbours_Å": {"Rh": [1.94, 1.94, 1.96, 1.96]}, "bader_charge_e": -0.42, "largest_move_of_a_film_atom_Å": 0.07, "it_and_its_neighbours_Å": "C 0.00 0.00 -0.46; Rh -0.12 1.87 0.01; Rh -1.86 -0.26 0.01; Rh -0.07 -1.71 -1.41; Rh 1.67 0.41 -1.41"}}, {"site_under_the_outermost_atoms_Å": 4.5, "the_guest_lies": "beside or over the vacancy, rather than in it", "formation_energy_eV": {"rev-vdW-DF2": 3.51, "RPBE": 3.56, "BEEF-vdW": 3.46, "r²SCAN+rVV10": 3.68, "range": "0.22 eV, 6% of their mean size", "signs": "agree"}, "in_rev-vdW-DF2": {"move_off_the_site_Å": 2.02, "height_over_the_clean_face's_outermost_atoms_Å": -2.89, "nearest_neighbours_Å": {"Rh": [1.97, 1.97, 1.97, 1.97, 1.98]}, "bader_charge_e": -0.44, "largest_move_of_a_film_atom_Å": 0.2, "it_and_its_neighbours_Å": "C 0.00 0.00 -2.89; Rh -1.82 -0.30 -2.22; Rh -0.07 1.85 -2.22; Rh 1.69 0.42 -3.80; Rh -0.08 -1.74 -3.80; Rh 0.79 -0.64 -1.19"}}], "doubts": ["Some of these results are doubtful; see the notes after them."], "notes_on_the_results": {"doubts": ["The state at 0.7 Å isn't the lowest that was found. A structure with one of the film's atoms moved by over 1.5 Å lies 0.76 eV lower, in rev-vdW-DF2 on the structures' mesh, and such structures weren't sought for themselves.", "The state at 2.2 Å isn't the lowest that was found. A structure with one of the film's atoms moved by over 1.5 Å lies 0.42 eV lower, in rev-vdW-DF2 on the structures' mesh, and such structures weren't sought for themselves."]}, "run_times": ["rev-vdW-DF2 single points on a crystal at several volumes in VASP (1 atoms): 361 s on 16 vCPUs (AMD EPYC).", "RPBE single points on a crystal at several volumes in VASP (1 atoms): 28 s on 16 vCPUs (Intel Xeon).", "BEEF-vdW single points on a crystal at several volumes in VASP (1 atoms): 242 s on 16 vCPUs (Intel Xeon).", "r²SCAN+rVV10 single points on a crystal at several volumes in VASP (1 atoms): 82 s on 16 vCPUs (AMD EPYC).", "a search with the learned potential PET-MAD, 5 runs (56 atoms): 67 to 98 s each on 16 vCPUs (AMD EPYC, Intel Xeon).", "rev-vdW-DF2 relaxation of a slab in VASP, with the learned potential PET-MAD choosing the steps, 11 runs (56 atoms): 1,182 to 2,585 s each on 16 vCPUs (AMD EPYC, Intel Xeon).", "rev-vdW-DF2 single point on a slab in VASP, with Bader's charges by critic2, 6 runs (56 atoms): 708 to 1,329 s each on 16 vCPUs (AMD EPYC, Intel Xeon).", "RPBE, BEEF-vdW and r²SCAN+rVV10 single points on a slab in VASP, 5 runs (56 atoms): 3,254 to 5,961 s each on 16 vCPUs (AMD EPYC, Intel Xeon).", "rev-vdW-DF2 test for spin in VASP, 5 runs (56 atoms): 4,342 to 15,670 s each on 16 vCPUs (AMD EPYC, Intel Xeon).", "rev-vdW-DF2 relaxation of a molecule, and its single points in four functionals, in VASP, 2 runs (2 to 5 atoms): 132 to 153 s each on 16 vCPUs (AMD EPYC)."]}